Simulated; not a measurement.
{"title": "Selective deposition: Ru(tmm)(CO)₃ [tricarbonyl(trimethylenemethane)ruthenium] on a layer of the inhibitor SiPh(OMe)₃ [trimethoxy(phenyl)silane] on amorphous SiO₂ with 4.1 OH per nm²", "layer": {"each_molecule_binds_by": "SiPh(OMe)₃ + H* → SiC₈H₁₁O₂* + CH₄O", "molecules_in_the_full_cell": 3, "molecules_per_nm2": 2.1, "note": "The layer is taken as given here, whether or not it would form and last at a process's temperature."}, "notation": "A star marks what is bound to the surface, and an inhibitor's group is written as its formula in square brackets.", "series": [{"series": "Selective deposition: Ru(tmm)(CO)₃ [tricarbonyl(trimethylenemethane)ruthenium] on a layer of SiPh(OMe)₃ [trimethoxy(phenyl)silane] on each surface", "what_changes": "the surface"}, {"series": "Selective deposition: each precursor on a layer of SiPh(OMe)₃ [trimethoxy(phenyl)silane] on amorphous SiO₂ with 4.1 OH per nm²", "what_changes": "the precursor"}, {"series": "Selective deposition: Ru(tmm)(CO)₃ [tricarbonyl(trimethylenemethane)ruthenium] on a layer of each inhibitor on amorphous SiO₂ with 4.1 OH per nm²", "what_changes": "the inhibitor"}], "method": {"slab": "The slab was cut from a glass that the learned potential PET-MAD-S 1.6 quenched from the melt, and that r²SCAN+rVV10 relaxed to zero stress. Its lower part is held, and the cut bonds there are capped with H or OH. That potential chose which silanols to condense, and annealed the top, and r²SCAN+rVV10 then chose among several forms. Learned potentials proposed the layer's packing. For this record DFT relaxed all but the 34 held atoms of the slab's 164 (Si₃₂C₂₄H₄₂O₆₆), in a periodic cell of 12.05 by 12.04 Å at 91° (1.45 nm²) that is 32.5 Å high. Those atoms and that height are the full layer's.", "dft": "Plane-wave PAW DFT, with a cutoff of 540 eV (around which the plane waves fade out), the Γ point alone, Gaussian smearing of 0.01 eV and a dipole correction. Each gas is one molecule in a box, at the same cutoff. Structures were converged on r²SCAN+rVV10's own forces, to 0.05 eV/Å, or at worst 0.1, unless a doubt says otherwise, by our optimiser, in which a learned potential only chooses the next point. Each energy is then a single point with a search for lower electronic states, magnetic ones included. The values in HSE06-D3(BJ), optB88-vdW, rev-vdW-DF2 and ωB97M-V are such single points on r²SCAN+rVV10's structures, and not those methods' own minima or saddles.", "search": "The structures were proposed by the potential PET-MAD (PET-MAD-S 1.6, learned from r²SCAN without spin), with D3(BJ) added. For binding, the whole precursor was dropped on the layer from up to 32 starts, and the lowest were briefly annealed with the layer. A reaction's own start counts as bound too, unless the potential's way in to it has a hump that would hinder it. A lower start behind such a hump is noted, or listed as a reaction if it binds by over 1.8 eV. Each search's energies count from the lowest, in DFT, of a few forms of the layer alone, among them any lower one that it had itself made. These reactions were searched, unless a note says otherwise: the sort that is fastest on the clean face and up to two others, at the roomiest places that the layer leaves, and the likeliest of a few sorts of attack on the inhibitor. For each, the precursor was lowered into the layer from up to 32 starts, held with its bonds half made, and annealed. The lowest structures were climbed to saddles, or scanned along those bonds. Where the top was low, the precursor was also drawn back out by stages, to look for a higher point on its way in. DFT then converged the best path's top and its products, but didn't follow the path between them. A saddle has a negative curvature in DFT along the reacting bonds, and may have soft unstable motions besides. Where none was reached, the top is a structure that springs held, without the springs' energy, which can lie above or below the true saddle. Where the way in has a top too, the values are for the one whose free energy at 500 K is estimated to be higher, and each rate takes whichever is higher by its own method and temperature. A second learned potential also annealed some of the best structures, and its structure is used where DFT found that clearly lower. A lower pose or path, or another reaction altogether, may exist.", "warnings": "The optimiser's points go through the program's interface for dynamics, which can warn of a trajectory's energy whenever the search jumps to an unrelated structure. A real change of electronic state at a given structure shows against its single point, and is then listed as a doubt.", "states": "All of these are r²SCAN+rVV10's, unless a key names another method. An atom's number is its place in the cell, and a bonded neighbour is any atom within about 1.3 times the sum of the covalent radii, which at a saddle can be a mere contact. Energies count from the surface before the step, with any arriving gas far away. A slab's gap and edges are those of the whole thin slab at its k-points, surface states and underside included, so they aren't the material's own. The dipole is the whole cell's, and is positive where its positive end is on top. The room above a site is the mean distance to the inhibitors' nearest heavy atom from points 1.5, 3 and 4.5 Å above it, each counted up to 6 Å. Positions are those of the precursor and the atoms that hold it, with the vacuum along +z.", "rates": "Rates are by transition-state theory, from each named method's energies on r²SCAN+rVV10's structures, with a value for each temperature. The spread is the range of the methods' logarithms. rev-vdW-DF2 and optB88-vdW are close kin, so their agreement shows little. Gases are ideal, with their translation, rigid rotation, symmetry number and spin. Estimated vibrations come from a rule of ours, which turns a gas's rigid motions into soft vibrations and is fitted to calculated ones, so their prefactors are only typical ones. On 919 calculated states, most of them outside that fit, it misses the free energy's thermal part by 12% on average (about 13-fold in a rate at 280 °C), and by far more with bulky ligands, so it's shifted to match a like calculated state where there is one. For a bulky precursor that is bonded or reacting on an insulator's layer, that shift instead comes from fits of ours to how tightly its structure is held, made on about 4,000 calculated states. With each face left out in turn, they miss those states' thermal part by 5% on average (about threefold in a rate at 250 °C). They're less sure in the most crowded states, and at a top that is no saddle. Every site is taken to cover 0.2 nm², to match the calculated one, to ignore its neighbours and to trap each molecule that strikes it while it's empty. Desorption follows from that by detailed balance. “At once” marks a constant over kT/h, about 10¹³ s⁻¹, where this theory fails and no spread is given. A reaction's rate is how fast an unreacted site is converted for good, if that were its only reaction. A product can fall back until its by-product leaves, or until a further step uses it up, which is assumed to take a second. Only the time that a site spends unreacted is counted, so a rate can exceed that step's. The rate includes the wait for a molecule, so it can't exceed the collisions, and methods that all reach that limit may still differ on the barrier. Tunnelling, other conformers and a weakly bound molecule's free gliding are left out, so the spread isn't the whole error. These are single steps on an ideal face, and not rates of growth."}, "known_errors": ["This method's transition states missed our check against measurements: r²SCAN+rVV10 put 18 of 19, mostly of small molecules on silicon and metals, lower against the gas than experiments do, and was off by 0.38 eV on average (76% of their mean size, or 3.7 decades in a rate at 250 °C), and rev-vdW-DF2 by 0.30 eV (59%). A second check judged r²SCAN+rVV10's mean errors by pass marks that we fixed beforehand. Its measurements are mostly of small molecules, and its desorptions mostly of weakly bound ones, near 200 K. The 55 free-energy barriers to desorption from metals were 22% off, mostly too high, which passes, but is no better than guessing one value for all (rev-vdW-DF2 was 30% off, mostly too low, and misses). Without Au and Ag r²SCAN+rVV10's error is 32%, which would miss. The 31 on bare oxides and graphite were 18% off, which passes (rev-vdW-DF2 was 29% off, and misses). The 20 prefactors of desorption were 1.5 decades off, mostly too high, which only just passes, but is no better than guessing one value for all. The 16 free-energy barriers to a first reaction on metals were 26% off, mostly too low, which misses (rev-vdW-DF2 was 26% off, mostly too low, and misses). The 14 free-energy barriers to a layer's decomposition on metals were 51% off, mostly too high, which misses, and is no better than guessing one value for all (rev-vdW-DF2 was 50% off, and misses). The worst was four times too high, in a perfect layer that left its fragments no free site, and 3 more layers gave no value. The 10 chances that a precursor reacts at a collision were 4.2 decades off, too high in 8, which misses, and is no better than guessing one value for all (rev-vdW-DF2 was 4.0 decades off, too high in 8, and misses). About half of those references are our estimates from the dose that saturates a face, whereas the calculation is for its best site. The 12 chances that H₂ or CH₄ reacts at a collision with a metal were 1.6 decades off, too high in 12, which passes (rev-vdW-DF2 was 1.0 decades off, too high in 10, and passes). The 43 full layers' densities were 27% off, which misses. On metals the outcome was right for 42 of 43 molecules that react on heating, and 18 of 27 that leave whole, which misses. Another 5 of its slowest cases hadn't ended. No rate was checked for a precursor of Mo, Ru or Hf, on a native oxide, or for any precursor on a layer.", "The layer is one packing in a small periodic cell, on an ideal slab, and a missing molecule repeats in every cell. A real layer has a range of gaps, and boundaries and dirt, and can spread aside to make room. A co-reactant can also change it, as by hydrolysing a silane's remaining ligands. So these numbers don't say whether a real film grows. No barrier in a layer has been checked against a measurement.", "Forty cases on layers were searched again, from another seed and with twice the effort. In r²SCAN+rVV10, 76 bound states moved by 0.06 eV on average (5% of the binding), and three were lower by 0.2 to 0.9 eV. 126 reactions' tops moved by 0.15 eV (13% of their mean distance from the gas's level): 12 were lower by 0.2 to 1.3 eV, and 14 higher by 0.2 to 1.0. So the fastest rate at 250 °C moved over a hundredfold on 17 of 75 faces. Both searches share their potentials and their rules for sites, and can miss the same path.", "Outside the rates, energies are electronic ones, extrapolated to no smearing, with no zero-point, thermal or entropy terms and no spin–orbit coupling. They hold for this slab and coverage, and the slab's size wasn't varied for this case.", "These are calculated steps on ideal slabs, and no forecast of whether or where a film grows, even where the methods agree. A rule that we built on such steps called 22 of 50 published cases of selective deposition rightly (44%), where always saying “no selectivity” gets 25.", "The SiO₂ slab isn't in its lowest form. The values here count from the slab as it was prepared, unless they say otherwise."], "doubts": ["This is one patch of 1.5 nm² of one glass, whose sites differ from each other and from other patches'. It has strained small rings, and hollows about 5 Å deep."], "on_the_full_layer": {"the_layer_alone": {"room_above_the_roomiest_site_Å": 2.7, "gap_eV": {"r²SCAN+rVV10": 4.88, "HSE06-D3(BJ)": 5.66}, "band_edges_from_the_vacuum_eV": {"r²SCAN+rVV10": {"highest_filled": -6.25, "lowest_empty": -1.37}, "HSE06-D3(BJ)": {"highest_filled": -6.68, "lowest_empty": -1.02}}, "dipole_e_Å": 0.13}, "binding": {"value": {"quantity": "adsorption energy of the whole precursor, which is negative where it binds", "eV": {"r²SCAN+rVV10": -0.68, "HSE06-D3(BJ)": -0.69, "optB88-vdW": -0.84, "rev-vdW-DF2": -0.58, "ωB97M-V": -0.73}, "agreement": "The slab's 5 methods with dispersion agree on the sign, and span 0.26 eV, or 38% of r²SCAN+rVV10's value."}, "held_by": "no bond or hydrogen bond, going by distances", "shortest_distances_Å": {"its H to an inhibitor's H": 2.22}, "height_of_its_Ru_above_the_undisturbed_layer's_highest_heavy_atom_Å": 0.7, "bader_charge_of_the_bound_molecule_e": -0.01}, "reactions": [{"sort": "addition of the face's O–H to its tmm ligand and its Ru", "equation": "O–H* + Ru(tmm)(CO)₃ → O–Ru(CO)₃(tmm·H)*"}, {"sort": "loss of its CO to the gas", "equation": "Ru(tmm)(CO)₃ → Ru(tmm)(CO)₂* + CO", "outcome": "DFT converged a saddle, which in the learned potential leads from the whole precursor to the products. On the way in between the inhibitors, the potential found no hump that lay above both its own top of the reaction and a level 1.1 eV under the gas.", "values": [{"quantity": "energy of the saddle, from the layer and the gas apart", "eV": {"r²SCAN+rVV10": 1.76, "HSE06-D3(BJ)": 2.03, "optB88-vdW": 1.6, "rev-vdW-DF2": 2.09, "ωB97M-V": 1.45}, "agreement": "The slab's 5 methods with dispersion agree on the sign, and span 0.64 eV, or 36% of r²SCAN+rVV10's value."}, {"quantity": "barrier, from the bound precursor to the saddle", "eV": {"r²SCAN+rVV10": 2.44, "HSE06-D3(BJ)": 2.72, "optB88-vdW": 2.45, "rev-vdW-DF2": 2.67, "ωB97M-V": 2.18}, "agreement": "The slab's 5 methods with dispersion span 0.54 eV, or 22% of r²SCAN+rVV10's value."}, {"quantity": "that top less the same reaction's on the clean face, each from its own reactants apart, in its own cell and at its own best site, which needn't be the same one", "eV": {"r²SCAN+rVV10": 0.73, "HSE06-D3(BJ)": 1.08, "optB88-vdW": 0.9, "rev-vdW-DF2": 1.01, "ωB97M-V": 0.61}, "agreement": "The slab's 5 methods with dispersion agree on the sign, and span 0.47 eV, or 64% of r²SCAN+rVV10's value."}, {"quantity": "reaction energy with all the products on the surface, from the layer and the gas apart", "eV": {"r²SCAN+rVV10": 1.43, "HSE06-D3(BJ)": 1.62, "optB88-vdW": 1.26, "rev-vdW-DF2": 1.74, "ωB97M-V": 1.03}, "agreement": "The slab's 5 methods with dispersion agree on the sign, and span 0.71 eV, or 50% of r²SCAN+rVV10's value."}, {"quantity": "reaction energy with its last product in the gas, from the layer and the gas apart", "eV": {"r²SCAN+rVV10": 1.62, "HSE06-D3(BJ)": 1.8, "optB88-vdW": 1.5, "rev-vdW-DF2": 1.9, "ωB97M-V": 1.22}, "agreement": "The slab's 5 methods with dispersion agree on the sign, and span 0.68 eV, or 42% of r²SCAN+rVV10's value."}], "states": [{"state": "the reaction's top", "energy_eV": 1.76, "lengths_Å": {"Ru165–O96": 2.71, "Ru165–C176": 2.94}, "height_of_its_Ru_above_the_undisturbed_layer's_highest_heavy_atom_Å": -1.9, "bonded_neighbours_Å": {"O96": "H97 0.97, Si74 1.62", "Ru165": "C180 1.88, C178 1.88, C167 2.06, C169 2.13, C168 2.25, C166 2.25", "C176": "O177 1.13"}, "bader_charges_e": {"O96": -1.47, "Ru165": 0.88, "C176": 1.16}, "gap_eV": {"r²SCAN+rVV10": 3.04, "HSE06-D3(BJ)": 3.98}, "dipole_e_Å": -0.43}, {"state": "the products on the surface", "energy_eV": 1.43, "lengths_Å": {"Ru165–O96": 2.34, "Ru165–C176": 6.72}, "height_of_its_Ru_above_the_undisturbed_layer's_highest_heavy_atom_Å": -2.4, "bonded_neighbours_Å": {"O96": "H97 0.97, Si74 1.63, Ru165 2.34", "Ru165": "C178 1.88, C180 1.89, C167 2.05, C169 2.14, C166 2.23, C168 2.26, O96 2.34", "C176": "O177 1.13"}, "bader_charges_e": {"O96": -1.46, "Ru165": 0.91, "C176": 1.21}, "gap_eV": {"r²SCAN+rVV10": 3.55, "HSE06-D3(BJ)": 4.41}, "dipole_e_Å": -0.49}, {"state": "the surface without what leaves", "energy_eV": 1.62, "lengths_Å": {"Ru165–O96": 2.34}, "height_of_its_Ru_above_the_undisturbed_layer's_highest_heavy_atom_Å": -2.4, "bonded_neighbours_Å": {"O96": "H97 0.97, Si74 1.63, Ru165 2.34", "Ru165": "C178 1.88, C180 1.89, C167 2.05, C169 2.14, C166 2.23, C168 2.25, O96 2.34"}, "bader_charges_e": {"O96": -1.46, "Ru165": 0.9}, "gap_eV": {"r²SCAN+rVV10": 3.55, "HSE06-D3(BJ)": 4.42}, "dipole_e_Å": -0.45}]}, {"sort": "an attack at a lone pair of the inhibitor's O", "equation": "[C₈H₁₁O₂Si]* + Ru(tmm)(CO)₃ → [C₈H₁₁O₂Si]Ru(tmm)(CO)₂* + CO", "outcome": "DFT converged a saddle. On the way in between the inhibitors, the potential found no hump that lay above both its own top of the reaction and a level 1.1 eV under the gas.", "doubts": ["Some of these results are doubtful; see the notes after them."], "values": [{"quantity": "energy of the saddle, from the layer and the gas apart", "eV": {"r²SCAN+rVV10": 1.14, "HSE06-D3(BJ)": 1.2, "optB88-vdW": 0.89, "rev-vdW-DF2": 1.25, "ωB97M-V": 0.94}, "agreement": "The slab's 5 methods with dispersion agree on the sign, and span 0.36 eV, or 32% of r²SCAN+rVV10's value."}, {"quantity": "barrier, from the bound precursor to the saddle", "eV": {"r²SCAN+rVV10": 1.82, "HSE06-D3(BJ)": 1.89, "optB88-vdW": 1.73, "rev-vdW-DF2": 1.83, "ωB97M-V": 1.67}, "agreement": "The slab's 5 methods with dispersion span 0.22 eV, or 12% of r²SCAN+rVV10's value."}, {"quantity": "reaction energy with all the products on the surface, from the layer and the gas apart", "eV": {"r²SCAN+rVV10": 0.93, "HSE06-D3(BJ)": 0.95, "optB88-vdW": 0.67, "rev-vdW-DF2": 1.05, "ωB97M-V": 0.6}, "agreement": "The slab's 5 methods with dispersion agree on the sign, and span 0.45 eV, or 48% of r²SCAN+rVV10's value."}, {"quantity": "reaction energy with its last product in the gas, from the layer and the gas apart", "eV": {"r²SCAN+rVV10": 1.02, "HSE06-D3(BJ)": 1.1, "optB88-vdW": 0.84, "rev-vdW-DF2": 1.15, "ωB97M-V": 0.7}, "agreement": "The slab's 5 methods with dispersion agree on the sign, and span 0.45 eV, or 44% of r²SCAN+rVV10's value."}], "states": [{"state": "the reaction's top", "energy_eV": 1.14, "lengths_Å": {"Ru165–O161": 2.73, "Ru165–C176": 2.86}, "height_of_its_Ru_above_the_undisturbed_layer's_highest_heavy_atom_Å": -0.2, "bonded_neighbours_Å": {"O161": "C160 1.44, Si143 1.64", "Ru165": "C178 1.88, C180 1.88, C167 2.07, C169 2.13, C166 2.25, C168 2.30", "C176": "O177 1.13"}, "bader_charges_e": {"O161": -1.4, "Ru165": 0.88, "C176": 1.14}, "gap_eV": {"r²SCAN+rVV10": 3.03, "HSE06-D3(BJ)": 3.92}, "dipole_e_Å": 0.05}, {"state": "the products on the surface", "energy_eV": 0.93, "lengths_Å": {"Ru165–O161": 2.32, "Ru165–C176": 5.38}, "height_of_its_Ru_above_the_undisturbed_layer's_highest_heavy_atom_Å": -0.8, "bonded_neighbours_Å": {"O161": "C160 1.45, Si143 1.66, Ru165 2.32", "Ru165": "C178 1.87, C180 1.88, C167 2.07, C169 2.15, C166 2.25, C168 2.26, O161 2.32", "C176": "O177 1.13"}, "bader_charges_e": {"O161": -1.38, "Ru165": 0.91, "C176": 1.21}, "gap_eV": {"r²SCAN+rVV10": 3.72, "HSE06-D3(BJ)": 4.64}, "dipole_e_Å": -0.36}, {"state": "the surface without what leaves", "energy_eV": 1.02, "lengths_Å": {"Ru165–O161": 2.33}, "height_of_its_Ru_above_the_undisturbed_layer's_highest_heavy_atom_Å": -0.8, "bonded_neighbours_Å": {"O161": "C160 1.45, Si143 1.66, Ru165 2.33", "Ru165": "C178 1.88, C180 1.88, C167 2.06, C169 2.15, C168 2.26, C166 2.26, O161 2.33"}, "bader_charges_e": {"O161": -1.38, "Ru165": 0.9}, "gap_eV": {"r²SCAN+rVV10": 3.74, "HSE06-D3(BJ)": 4.67}, "dipole_e_Å": -0.34}], "positions_Å": {"the reaction's top": "Si143 10.49 -0.18 17.20; C160 12.91 -1.19 17.17; O161 11.88 -0.58 17.97; Ru165 12.89 -0.09 20.47; C166 14.38 -1.74 20.10; C167 14.01 -1.52 21.46; C168 12.71 -1.92 21.86; C169 14.40 -0.22 21.96; H170 15.34 -1.40 19.75; H171 13.96 -2.60 19.58; H172 12.36 -1.68 22.85; H173 12.26 -2.79 21.38; H174 14.08 0.07 22.95; H175 15.36 0.19 21.65; C176 10.25 -1.19 20.47; O177 9.46 -1.26 21.28; C178 13.78 1.19 19.43; O179 14.48 1.95 18.91; C180 11.87 1.17 21.42; O181 11.39 1.97 22.10"}, "notes_on_the_results": {"doubts": ["Its saddle wasn't followed down to the reactants and the products."]}}], "rates": {"celsius": [150, 250, 350], "gas_pressure_Pa": 10, "log10_collisions_with_a_site_per_second": [4.2, 4.2, 4.1], "the_whole_molecule": {"vibrations": "estimated", "entropy_of_adsorption_J_per_mol_K_at_250_C_and_1_bar": -184, "desorption": {"log10_prefactor_per_second_at_250_C": 17.6, "arrhenius_activation_energy_eV_at_250_C": {"r²SCAN+rVV10": 0.57, "optB88-vdW": 0.73, "HSE06-D3(BJ)": 0.58, "ωB97M-V": 0.62}, "log10_rate_constant_per_second": {"r²SCAN+rVV10": [10.8, 12.1, 12.9], "rev-vdW-DF2": [12.0, "at once", "at once"], "optB88-vdW": [8.8, 10.5, 11.6], "HSE06-D3(BJ)": [10.7, 12.0, 12.9], "ωB97M-V": [10.2, 11.6, 12.5], "spread": [3.2, null, null]}}, "log10_share_of_sites_taken_if_it_did_not_react": {"r²SCAN+rVV10": [-6.5, -7.9, -8.8], "rev-vdW-DF2": [-7.8, -8.9, -9.6], "optB88-vdW": [-4.6, -6.4, -7.5], "HSE06-D3(BJ)": [-6.4, -7.8, -8.7], "ωB97M-V": [-6.0, -7.4, -8.4], "spread": [3.2, 2.5, 2.1]}}, "reactions": [{"equation": "O–H* + Ru(tmm)(CO)₃ → O–Ru(CO)₃(tmm·H)*"}, {"equation": "Ru(tmm)(CO)₃ → Ru(tmm)(CO)₂* + CO", "vibrations": "estimated", "over_its_transition_state_from_the_bound_molecule": {"log10_prefactor_per_second_at_250_C": 12.4, "log10_rate_constant_per_second": {"r²SCAN+rVV10": [-16.4, -10.9, -7.2], "rev-vdW-DF2": [-19.1, -13.1, -9.0], "optB88-vdW": [-16.4, -10.9, -7.2], "HSE06-D3(BJ)": [-19.7, -13.5, -9.4], "ωB97M-V": [-13.3, -8.4, -5.0], "spread": [6.4, 5.1, 4.4]}}, "log10_rate_per_site_per_second_if_it_were_the_only_reaction": {"r²SCAN+rVV10": [-23.0, -18.8, -16.0], "rev-vdW-DF2": [-26.9, -22.0, -18.6], "optB88-vdW": [-21.0, -17.3, -14.7], "HSE06-D3(BJ)": [-26.1, -21.4, -18.1], "ωB97M-V": [-19.2, -15.8, -13.4], "spread": [7.7, 6.2, 5.2]}}, {"equation": "[C₈H₁₁O₂Si]* + Ru(tmm)(CO)₃ → [C₈H₁₁O₂Si]Ru(tmm)(CO)₂* + CO, where the inhibitor's group is in square brackets", "vibrations": "estimated", "over_its_transition_state_from_the_bound_molecule": {"log10_prefactor_per_second_at_250_C": 13.3, "arrhenius_activation_energy_eV_at_250_C": {"r²SCAN+rVV10": 1.79, "rev-vdW-DF2": 1.8, "optB88-vdW": 1.7, "HSE06-D3(BJ)": 1.86, "ωB97M-V": 1.64}, "log10_rate_constant_per_second": {"r²SCAN+rVV10": [-8.0, -3.9, -1.2], "rev-vdW-DF2": [-8.1, -4.0, -1.2], "optB88-vdW": [-6.9, -3.0, -0.4], "HSE06-D3(BJ)": [-8.8, -4.6, -1.7], "ωB97M-V": [-6.2, -2.5, 0.1], "spread": [2.6, 2.1, 1.8]}}, "log10_reverse_rate_constant_per_second": {"r²SCAN+rVV10": [10.2, 10.6, 11.0], "rev-vdW-DF2": [10.3, 10.7, 11.0], "optB88-vdW": [10.1, 10.6, 10.9], "HSE06-D3(BJ)": [9.8, 10.3, 10.7], "ωB97M-V": [8.7, 9.5, 10.0], "spread": [1.6, 1.2, 1.0]}, "desorption_of_its_by_product": "at once", "log10_chance_that_a_colliding_molecule_reacts_before_it_leaves": {"r²SCAN+rVV10": [-18.8, -16.0, -14.1], "rev-vdW-DF2": [-20.1, -17.1, -15.0], "optB88-vdW": [-15.8, -13.6, -12.1], "HSE06-D3(BJ)": [-19.5, -16.6, -14.6], "ωB97M-V": [-16.3, -14.1, -12.5], "spread": [4.3, 3.5, 2.9]}, "log10_rate_per_site_per_second_if_it_were_the_only_reaction": {"r²SCAN+rVV10": [-14.6, -11.9, -10.0], "rev-vdW-DF2": [-15.9, -12.9, -10.9], "optB88-vdW": [-11.5, -9.4, -7.9], "HSE06-D3(BJ)": [-15.2, -12.4, -10.4], "ωB97M-V": [-12.1, -9.9, -8.3], "spread": [4.4, 3.5, 3.0]}}]}}, "on_the_layer_with_one_molecule_missing": {"the_layer_alone": {"room_above_the_roomiest_site_Å": 4.5, "gap_eV": {"r²SCAN+rVV10": 4.47, "HSE06-D3(BJ)": 5.21}, "band_edges_from_the_vacuum_eV": {"r²SCAN+rVV10": {"highest_filled": -6.07, "lowest_empty": -1.6}, "HSE06-D3(BJ)": {"highest_filled": -6.48, "lowest_empty": -1.27}}, "dipole_e_Å": 0.29}, "binding": {"value": {"quantity": "adsorption energy of the whole precursor, which is negative where it binds", "eV": {"r²SCAN+rVV10": -0.78, "HSE06-D3(BJ)": -0.83, "optB88-vdW": -0.99, "rev-vdW-DF2": -0.68, "ωB97M-V": -0.83}, "agreement": "The slab's 5 methods with dispersion agree on the sign, and span 0.31 eV, or 40% of r²SCAN+rVV10's value."}, "held_by": "no bond or hydrogen bond, going by distances", "shortest_distances_Å": {"its H to the face's O": 2.55}, "height_of_its_Ru_above_the_undisturbed_layer's_highest_heavy_atom_Å": -1.7, "bader_charge_of_the_bound_molecule_e": -0.02, "notes_on_the_results": {"doubts": ["The search met a form of the layer that lies 0.41 eV below the one that it was given, and its energies count from that."]}}, "reactions": [{"sort": "addition of the face's O–H to its tmm ligand and its Ru", "equation": "O–H* + Ru(tmm)(CO)₃ → O–Ru(CO)₃(tmm·H)*"}, {"sort": "loss of its CO to the gas", "equation": "Ru(tmm)(CO)₃ → Ru(tmm)(CO)₂* + CO", "outcome": "DFT converged a saddle. On the way in between the inhibitors, the potential found no hump that lay above both its own top of the reaction and a level 1.1 eV under the gas.", "doubts": ["Some of these results are doubtful; see the notes after them."], "values": [{"quantity": "energy of the saddle, from the layer and the gas apart", "eV": {"r²SCAN+rVV10": 1.05, "HSE06-D3(BJ)": 0.97, "optB88-vdW": 0.72, "rev-vdW-DF2": 1.1, "ωB97M-V": 0.85}, "agreement": "The slab's 5 methods with dispersion agree on the sign, and span 0.38 eV, or 36% of r²SCAN+rVV10's value."}, {"quantity": "barrier, from the bound precursor to the saddle", "eV": {"r²SCAN+rVV10": 1.83, "HSE06-D3(BJ)": 1.8, "optB88-vdW": 1.72, "rev-vdW-DF2": 1.79, "ωB97M-V": 1.68}, "agreement": "The slab's 5 methods with dispersion span 0.15 eV, or 8% of r²SCAN+rVV10's value."}, {"quantity": "that top less the same reaction's on the clean face, each from its own reactants apart, in its own cell and at its own best site, which needn't be the same one", "eV": {"r²SCAN+rVV10": 0.02, "HSE06-D3(BJ)": 0.03, "optB88-vdW": 0.02, "rev-vdW-DF2": 0.02, "ωB97M-V": 0.01}, "agreement": "The slab's 5 methods with dispersion agree on the sign, and span 0.02 eV."}, {"quantity": "reaction energy with all the products on the surface, from the layer and the gas apart", "eV": {"r²SCAN+rVV10": 0.67, "HSE06-D3(BJ)": 0.55, "optB88-vdW": 0.35, "rev-vdW-DF2": 0.73, "ωB97M-V": 0.37}, "agreement": "The slab's 5 methods with dispersion agree on the sign, and span 0.38 eV, or 57% of r²SCAN+rVV10's value."}, {"quantity": "reaction energy with its last product in the gas, from the layer and the gas apart", "eV": {"r²SCAN+rVV10": 0.81, "HSE06-D3(BJ)": 0.68, "optB88-vdW": 0.53, "rev-vdW-DF2": 0.84, "ωB97M-V": 0.5}, "agreement": "The slab's 5 methods with dispersion agree on the sign, and span 0.34 eV, or 42% of r²SCAN+rVV10's value."}], "states": [{"state": "the reaction's top", "energy_eV": 1.05, "lengths_Å": {"Ru144–O92": 2.73, "Ru144–C157": 2.81}, "height_of_its_Ru_above_the_undisturbed_layer's_highest_heavy_atom_Å": -2.4, "bonded_neighbours_Å": {"O92": "H93 0.98, Si71 1.62", "Ru144": "C159 1.88, C155 1.88, C146 2.08, C147 2.13, C148 2.27, C145 2.29", "C157": "O158 1.13"}, "bader_charges_e": {"O92": -1.49, "Ru144": 0.88, "C157": 1.16}, "gap_eV": {"r²SCAN+rVV10": 3.02, "HSE06-D3(BJ)": 3.9}, "dipole_e_Å": -0.12}, {"state": "the products on the surface", "energy_eV": 0.67, "lengths_Å": {"Ru144–O92": 2.3, "Ru144–C157": 4.22}, "height_of_its_Ru_above_the_undisturbed_layer's_highest_heavy_atom_Å": -2.9, "bonded_neighbours_Å": {"O92": "H93 0.99, Si71 1.63, Ru144 2.30", "Ru144": "C155 1.87, C159 1.88, C146 2.07, C147 2.15, C148 2.26, C145 2.26, O92 2.30", "C157": "O158 1.13"}, "bader_charges_e": {"O92": -1.48, "Ru144": 0.91, "C157": 1.21}, "gap_eV": {"r²SCAN+rVV10": 3.61, "HSE06-D3(BJ)": 4.46}, "dipole_e_Å": -0.17}, {"state": "the surface without what leaves", "energy_eV": 0.81, "lengths_Å": {"Ru144–O92": 2.3}, "height_of_its_Ru_above_the_undisturbed_layer's_highest_heavy_atom_Å": -2.8, "bonded_neighbours_Å": {"O92": "H93 0.99, Si71 1.63, Ru144 2.30", "Ru144": "C155 1.87, C159 1.88, C146 2.07, C147 2.15, C145 2.26, C148 2.26, O92 2.30"}, "bader_charges_e": {"O92": -1.48, "Ru144": 0.91}, "gap_eV": {"r²SCAN+rVV10": 3.56, "HSE06-D3(BJ)": 4.4}, "dipole_e_Å": -0.15}], "notes_on_the_results": {"doubts": ["Its saddle wasn't followed down to the reactants and the products.", "The search met a form of the layer that lies 0.41 eV below the one that it was given, and its energies count from that."]}}, {"sort": "an attack at a lone pair of the inhibitor's O", "equation": "[C₈H₁₁O₂Si]* + Ru(tmm)(CO)₃ → [C₈H₁₁O₂Si]Ru(tmm)(CO)₂* + CO"}], "rates": {"celsius": [150, 250, 350], "gas_pressure_Pa": 10, "log10_collisions_with_a_site_per_second": [4.2, 4.2, 4.1], "the_whole_molecule": {"vibrations": "estimated", "entropy_of_adsorption_J_per_mol_K_at_250_C_and_1_bar": -184, "desorption": {"log10_prefactor_per_second_at_250_C": 17.6, "arrhenius_activation_energy_eV_at_250_C": {"r²SCAN+rVV10": 0.67, "rev-vdW-DF2": 0.57, "optB88-vdW": 0.88, "HSE06-D3(BJ)": 0.72, "ωB97M-V": 0.72}, "log10_rate_constant_per_second": {"r²SCAN+rVV10": [9.6, 11.1, 12.1], "rev-vdW-DF2": [10.7, 12.1, 12.9], "optB88-vdW": [7.1, 9.1, 10.4], "HSE06-D3(BJ)": [8.9, 10.6, 11.7], "ωB97M-V": [9.0, 10.7, 11.8], "spread": [3.6, 3.0, 2.5]}}, "log10_share_of_sites_taken_if_it_did_not_react": {"r²SCAN+rVV10": [-5.3, -6.9, -8.0], "rev-vdW-DF2": [-6.5, -7.9, -8.8], "optB88-vdW": [-2.9, -4.9, -6.3], "HSE06-D3(BJ)": [-4.7, -6.4, -7.6], "ωB97M-V": [-4.8, -6.5, -7.6], "spread": [3.6, 3.0, 2.5]}}, "reactions": [{"equation": "O–H* + Ru(tmm)(CO)₃ → O–Ru(CO)₃(tmm·H)*"}, {"equation": "Ru(tmm)(CO)₃ → Ru(tmm)(CO)₂* + CO", "vibrations": "estimated", "over_its_transition_state_from_the_bound_molecule": {"log10_prefactor_per_second_at_250_C": 13.3, "arrhenius_activation_energy_eV_at_250_C": {"r²SCAN+rVV10": 1.81, "rev-vdW-DF2": 1.76, "optB88-vdW": 1.69, "HSE06-D3(BJ)": 1.77, "ωB97M-V": 1.65}, "log10_rate_constant_per_second": {"r²SCAN+rVV10": [-8.1, -4.0, -1.2], "rev-vdW-DF2": [-7.6, -3.6, -0.9], "optB88-vdW": [-6.7, -2.9, -0.3], "HSE06-D3(BJ)": [-7.8, -3.7, -1.0], "ωB97M-V": [-6.3, -2.6, 0.0], "spread": [1.8, 1.4, 1.2]}}, "log10_reverse_rate_constant_per_second": {"r²SCAN+rVV10": [7.9, 8.7, 9.3], "rev-vdW-DF2": [7.9, 8.8, 9.3], "optB88-vdW": [8.0, 8.8, 9.4], "HSE06-D3(BJ)": [7.4, 8.3, 9.0], "ωB97M-V": [6.6, 7.7, 8.5], "spread": [1.4, 1.1, 0.9]}, "desorption_of_its_by_product": "at once", "log10_chance_that_a_colliding_molecule_reacts_before_it_leaves": {"r²SCAN+rVV10": [-17.7, -15.2, -13.4], "rev-vdW-DF2": [-18.3, -15.7, -13.8], "optB88-vdW": [-13.8, -12.0, -10.7], "HSE06-D3(BJ)": [-16.7, -14.4, -12.7], "ωB97M-V": [-15.3, -13.2, -11.8], "spread": [4.5, 3.7, 3.1]}, "log10_rate_per_site_per_second_if_it_were_the_only_reaction": {"r²SCAN+rVV10": [-13.5, -11.0, -9.2], "rev-vdW-DF2": [-14.1, -11.5, -9.7], "optB88-vdW": [-9.6, -7.8, -6.6], "HSE06-D3(BJ)": [-12.5, -10.2, -8.6], "ωB97M-V": [-11.1, -9.0, -7.6], "spread": [4.5, 3.7, 3.1]}}, {"equation": "[C₈H₁₁O₂Si]* + Ru(tmm)(CO)₃ → [C₈H₁₁O₂Si]Ru(tmm)(CO)₂* + CO, where the inhibitor's group is in square brackets", "vibrations": "estimated", "over_its_transition_state_from_the_bound_molecule": {"log10_prefactor_per_second_at_250_C": 13.2, "log10_rate_constant_per_second": {"r²SCAN+rVV10": [-15.4, -9.9, -6.2], "rev-vdW-DF2": [-14.6, -9.3, -5.7], "optB88-vdW": [-15.1, -9.7, -6.0], "HSE06-D3(BJ)": [-16.0, -10.4, -6.6], "ωB97M-V": [-14.0, -8.8, -5.3], "spread": [2.0, 1.6, 1.3]}}, "log10_rate_per_site_per_second_if_it_were_the_only_reaction": {"r²SCAN+rVV10": [-20.7, -16.8, -14.2], "rev-vdW-DF2": [-21.1, -17.2, -14.5], "optB88-vdW": [-17.9, -14.6, -12.3], "HSE06-D3(BJ)": [-20.7, -16.9, -14.2], "ωB97M-V": [-18.8, -15.3, -12.9], "spread": [3.2, 2.6, 2.2]}}]}}, "run_times": ["annealing of the layer with the learned potential PET-MAD and D3(BJ), 2 runs (143 to 164 atoms): 942 to 1,254 s each on 16 vCPUs (AMD EPYC).", "search for the precursor's poses on the layer with the learned potential PET-MAD and D3(BJ), 2 runs (160 to 181 atoms): 1,069 to 1,355 s each on 16 vCPUs (AMD EPYC).", "search for the precursor's reaction in the layer with the learned potential PET-MAD and D3(BJ), 6 runs (160 to 181 atoms): 3,402 to 5,061 s each on 16 vCPUs (AMD EPYC).", "r²SCAN+rVV10 relaxation of a molecule in the DFT code, with the learned potential PET-MAD choosing the steps, 2 runs (2 to 17 atoms): 14 to 42 s each on 8 vCPUs (AMD EPYC).", "r²SCAN+rVV10 single point of a molecule in the DFT code, with a search for lower electronic states, 2 runs (2 to 17 atoms): 18 to 45 s each on 8 vCPUs (AMD EPYC).", "r²SCAN+rVV10 relaxation, with the learned potential PET-MAD choosing the steps, 30 runs (143 to 181 atoms): 42 to 267 s each on 16 vCPUs (AMD EPYC, Intel Xeon).", "anneals by molecular dynamics, and relaxations with a learned potential, and not DFT, 10 runs (160 to 181 atoms): 128 to 232 s each on one shared H100.", "r²SCAN+rVV10 single point, with a search for lower electronic states, 21 runs (143 to 181 atoms): 84 to 1,078 s each on 16 vCPUs (AMD EPYC, Intel Xeon).", "r²SCAN+rVV10 search for a saddle in the DFT code, with the learned potential PET-MAD choosing the steps, 11 runs (160 to 181 atoms): 147 to 1,875 s each on 16 vCPUs (AMD EPYC, Intel Xeon).", "rev-vdW-DF2 single point, with a search for lower electronic states, 3 runs (143 to 164 atoms): 89 to 103 s each on 16 vCPUs (Intel Xeon).", "optB88-vdW single point, with a search for lower electronic states, 3 runs (143 to 164 atoms): 45 to 237 s each on 16 vCPUs (AMD EPYC).", "HSE06-D3(BJ) single point, with a search for lower electronic states, 3 runs (143 to 164 atoms): 480 to 726 s each on 16 vCPUs (AMD EPYC, Intel Xeon).", "ωB97M-V single point, with a search for lower electronic states, 3 runs (143 to 164 atoms): 567 to 1,471 s each on 16 vCPUs (AMD EPYC, Intel Xeon).", "rev-vdW-DF2 single point of a molecule in the DFT code, with a search for lower electronic states, 2 runs (2 to 17 atoms): 12 to 36 s each on 8 vCPUs (AMD EPYC).", "optB88-vdW single point of a molecule in the DFT code, with a search for lower electronic states, 2 runs (2 to 17 atoms): 10 to 38 s each on 8 vCPUs (AMD EPYC).", "HSE06-D3(BJ) single point of a molecule in the DFT code, with a search for lower electronic states (17 atoms): 16 s on one H200.", "ωB97M-V single point of a molecule in the DFT code, with a search for lower electronic states (17 atoms): 24 s on one H200.", "HSE06-D3(BJ) single point of a molecule in the DFT code, with a search for lower electronic states (2 atoms): 11 s on 8 vCPUs (AMD EPYC).", "ωB97M-V single point of a molecule in the DFT code, with a search for lower electronic states (2 atoms): 28 s on 8 vCPUs (AMD EPYC).", "rev-vdW-DF2 single points on 9 structures in the DFT code, with a search for lower electronic states, 2 runs (160 to 181 atoms): 431 to 513 s each on 16 vCPUs (AMD EPYC).", "optB88-vdW single points on 9 structures in the DFT code, with a search for lower electronic states, 2 runs (160 to 181 atoms): 556 to 934 s each on 16 vCPUs (AMD EPYC, Intel Xeon).", "HSE06-D3(BJ) single points on 9 structures in the DFT code, with a search for lower electronic states, 2 runs (160 to 181 atoms): 3,016 to 4,648 s each on 16 vCPUs (Intel Xeon).", "a run of the DFT code that needed more memory, 2 runs (160 to 179 atoms): 1,167 to 5,614 s each on 16 vCPUs (AMD EPYC).", "ωB97M-V single points on 9 structures in the DFT code, with a search for lower electronic states, 2 runs (160 to 181 atoms): 9,550 to 15,261 s each on 32 vCPUs (Intel Xeon)."]}